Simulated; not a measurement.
{"kind": "a ferroelectric domain wall's energy and its barrier to moving", "material": "MgS", "phase": "wurtzite (P6₃mc), whose non-polar parent has flat hexagonal layers. That phase is assumed, and needn't be the stable one, nor switch in practice", "condition": "a bulk crystal strained across its polar axis, by −3% in both directions, with c relaxed, as in a film", "wall": "180° wall on (31-40), an IDB* with a kink every 3½ cells, whose step moves those kinks", "method": "Plane-wave PAW DFT at 0 K, with no applied field and no zero-point energy, in our DFT code, whose builds are named with the runs below. The main method is r²SCAN+rVV10, on whose forces the structures were relaxed. The periodic cell has 140 sites and two walls, and is 33 Å long. Its first two vectors are the single domain's, and its third was free, under that domain's own stress, so that the energies are enthalpies. The two domains were joined at a plane and relaxed, from 3 starts. The learned potential PET-MAD then relaxed 15 shaken or shifted copies of one wall, and DFT tried 2 of the other forms that it found. The step is a climbing elastic band of 7 images, on which one wall moves by 0.94 Å to its next like place, everywhere at once. PET-MAD relaxed 4 starting paths, and DFT 2 of them, with steps that the potential proposed. All that was done again in r²SCAN and PBEsol, each from its own relaxed crystal. The values in LDA and HSE06 are single points on the main method's structures, stretched to each one's own lattice, which tend to agree better than separate relaxations would. Our DFT code's energies are on a 3×2×1 k-mesh through Γ, where the relaxations had it shifted, at a cutoff of 330 eV (300 in HSE06). Its search for lower electronic states was on for each of those points, which were closed shells, without spin. A real wall moves far more easily, by small nuclei and with the help of heat.", "numerical_checks": "In a few early wurtzites and PbTiO₃, VASP's wall energies and barriers on the same structures lay within 3% of these. In 19 walls a search three times as wide changed no energy by over 0.1%, and lowered no barrier by over 3.4 mJ/m² (7%). In short cells of 17 wurtzites and PbTiO₃ the RPA's wall energies lay 3 to 14% over r²SCAN's, and its barriers within 9%. In AgI, CuI and CuBr its energies were 25 to 290% higher, and its barriers up to 41%. In nine fluorites its energies lay within 3%, but for the Pbca wall's, which were about 10 mJ/m² (35 to 71%) lower, and its barriers were up to 54% higher. In longer cells GaN's values moved by under 1%, and the energy and barrier of PbTiO₃'s 90° wall by 1.5 and 11%.", "series": ["The 180° wall on (31-40), an IDB* with a kink every 3½ cells, whose step moves those kinks, in bulk MgS that is strained across its polar axis, changing the biaxial strain"], "lab_check": "No measured barrier or binding energy was found, nor any directly measured wall energy, so those are unchecked. The main method met five of six marks on walls' structure and gap, which were set beforehand. At GaN's (10-10) wall one domain's Ga layers lie 7.5 pm along c from the other's N layers, against a measured 8 ± 1 (7% less), and the wall expands by 4.7 pm, against 0 ± 4, which is the miss (1.7% of the planes' spacing; Labat et al., doi:10.1021/acsnano.5b03857). That plane is lower than (11-20), as is seen. The gap there is unchanged within 0.4%, where luminescence suggests a fall of 0.55% (arXiv:1607.04036). That met its mark only barely, so small changes of a gap shouldn't be trusted. In GaN with 31% Sc, the steps between facing columns are 2% larger for the metals, and 15% smaller for N, than those imaged in a film that its authors modelled at that share (arXiv:2312.08645).", "wall_energy_mJ_per_m2": {"r²SCAN+rVV10": 129.7, "r²SCAN": 118.0, "PBEsol": 114.5, "LDA": 127.4, "HSE06": 108.4}, "barrier_to_one_step_mJ_per_m2": {"r²SCAN+rVV10": 70.6, "r²SCAN": 69.6, "PBEsol": 65.1, "LDA": 69.2, "HSE06": 67.9}, "agreement": "The methods agree on the sign of the wall's energy, and span 16% of the largest value. The methods agree on the sign of the barrier, and span 8% of the largest value.", "frame": "The wall lies in the xy plane, with the domain A above it and B below, and a step moves it upwards, so that B grows. From the non-polar parent, A's cations are shifted against its anions towards +x, and B's towards −x, and at a 90° wall both towards +z as well. A row is a line of atoms along x.", "in_r²SCAN+rVV10": {"single_domain": {"lattice_Å": {"a": 3.898, "c": 6.619}, "tensile_stress_GPa": {"a": -3.2, "c": 0.0}, "change_of_polarisation_as_the_wall_passes_by_Berry_phases_µC_per_cm2": 123.0}, "expansion_across_the_wall_pm": 9, "offset_of_A's_cation_lattice_from_B's_along_x_and_y_pm": [114, -2], "rows_across_the_wall": {"columns": "element, height above the wall (Å), shift along x (Å) from the middle of its three anions in the basal plane and the two along c", "rows": ["Mg -7.6 -0.872", "Mg -7.3 -0.871", "Mg -6.7 -0.871", "Mg -6.4 -0.870", "Mg -5.8 -0.875", "Mg -5.5 -0.869", "Mg -4.8 -0.877", "Mg -4.5 -0.873", "Mg -3.9 -0.876", "Mg -3.6 -0.872", "Mg -3.0 -0.874", "Mg -2.7 -0.868", "Mg -2.0 -0.752", "Mg -1.7 -0.869", "Mg -1.1 -0.755", "Mg -0.8 -0.744", "Mg -0.2 -0.750", "Mg 0.2 0.749", "Mg 0.8 0.744", "Mg 1.1 0.755", "Mg 1.7 0.869", "Mg 2.0 0.753", "Mg 2.7 0.868", "Mg 3.0 0.874", "Mg 3.6 0.872", "Mg 3.9 0.876", "Mg 4.5 0.873", "Mg 4.8 0.877", "Mg 5.5 0.869", "Mg 5.8 0.875", "Mg 6.4 0.870", "Mg 6.7 0.871", "Mg 7.3 0.871", "Mg 7.6 0.871", "Mg 8.3 0.872"]}, "bonds_and_charges": {"about": "An ion's neighbours are the counter-ions within 1.27 times the mean of its three shortest bonds.", "in_a_domain": {"Mg": {"ions_by_number_of_neighbours": {"4": 2}, "shortest_mean_longest_bond_Å": [2.413, 2.419, 2.438], "least_and_most_Bader_charge": [1.68, 1.68]}, "S": {"least_and_most_Bader_charge": [-1.68, -1.68]}}, "within_2.9_Å_of_the_wall": {"Mg": {"ions_by_number_of_neighbours": {"4": 12}, "shortest_mean_longest_bond_Å": [2.384, 2.412, 2.454], "least_and_most_Bader_charge": [1.68, 1.68]}, "S": {"least_and_most_Bader_charge": [-1.68, -1.67]}}, "the_same_at_the_top_of_the_step": {"Mg": {"ions_by_number_of_neighbours": {"3": 1, "4": 11}, "shortest_mean_longest_bond_Å": [2.358, 2.409, 2.491], "least_and_most_Bader_charge": [1.68, 1.68]}, "S": {"least_and_most_Bader_charge": [-1.68, -1.67]}}}, "step": {"wall's_area_in_the_cell_Å2": 93.0, "images'_energies_meV": [0, 68, 304, 409, 215, 409, 305, 75, 0], "share_of_the_step's_dipole_by_formal_charges": [0.0, 0.05, 0.17, 0.29, 0.5, 0.71, 0.82, 0.94, 1.0], "furthest_move": "Mg, by 1.13 Å", "order": "The cell's 2 moving rows go one after another.", "field_that_would_tilt_every_image_below_the_start_to_first_order_MV_per_cm": 27.0}}, "in_r²SCAN": {"lattice_Å": {"a": 3.907, "c": 6.633}, "tensile_stress_GPa": {"a": -3.2, "c": 0.0}, "change_of_polarisation_as_the_wall_passes_by_Berry_phases_µC_per_cm2": 122.1}, "in_PBEsol": {"lattice_Å": {"a": 3.905, "c": 6.619}, "tensile_stress_GPa": {"a": -2.9, "c": 0.0}, "change_of_polarisation_as_the_wall_passes_by_Berry_phases_µC_per_cm2": 122.0}, "band_edges": {"about": "On the k-mesh, with the potentials lined up in the middles of the domains.", "r²SCAN+rVV10": {"gap_of_a_single_domain_eV": 4.215, "gap_of_the_cell_with_walls_eV": 4.262, "shifts_of_its_valence_and_conduction_edges_eV": [-0.02, 0.03]}, "HSE06": {"gap_of_a_single_domain_eV": 4.634, "gap_of_the_cell_with_walls_eV": 4.687, "shifts_of_its_valence_and_conduction_edges_eV": [-0.02, 0.04]}}, "structure_in_r²SCAN+rVV10": {"about": "The atoms within 5.5 Å of the plane where the domains were joined, in Å.", "cell": [[6.619, 0.0, 0.0], [0.0, 14.053, 0.0], [0.0, 8.075, 32.94]], "atoms": ["Mg -0.497 10.700 -5.490", "Mg 2.808 -1.198 -4.887", "S 0.372 -1.190 -4.867", "Mg -0.497 6.927 -4.567", "S 3.684 6.913 -4.573", "Mg 2.810 9.071 -3.941", "S 0.372 9.083 -3.922", "Mg -0.494 3.151 -3.633", "S 3.695 3.138 -3.652", "Mg 2.815 5.285 -3.013", "S 0.385 5.304 -3.011", "Mg -0.495 -0.644 -2.675", "S 3.697 -0.659 -2.706", "Mg 2.811 1.497 -2.144", "S 0.357 1.517 -2.100", "Mg -0.495 9.628 -1.728", "S 3.698 9.610 -1.759", "Mg 2.811 11.763 -1.187", "S 0.359 11.784 -1.139", "Mg -0.492 5.881 -0.851", "S 3.675 5.845 -0.845", "Mg 2.815 7.981 -0.229", "S 0.365 8.005 -0.189", "Mg 0.640 2.055 0.230", "S 3.090 2.031 0.191", "Mg 3.947 4.157 0.850", "S -0.221 4.193 0.845", "Mg 0.644 12.328 1.192", "S 3.096 12.306 1.144", "Mg 3.950 0.410 1.731", "S -0.243 0.428 1.761", "Mg 0.645 8.541 2.145", "S 3.098 8.522 2.101", "Mg 3.950 10.681 2.680", "S -0.242 10.696 2.711", "Mg 0.641 4.752 3.012", "S 3.070 4.734 3.010", "Mg 3.949 6.887 3.632", "S -0.240 6.899 3.652", "Mg 0.646 0.965 3.944", "S 3.083 0.953 3.926", "Mg 3.952 3.110 4.566", "S -0.229 3.124 4.571", "Mg 0.647 11.234 4.892", "S 3.083 11.227 4.873", "Mg 3.952 13.390 5.495"]}, "run_times": ["r²SCAN+rVV10 relaxation of the unit cell in our DFT code, with starts or steps proposed by the learned potential PET-MAD, and its Berry phases, 2 runs (4 atoms): 19 to 68 s each on 8 vCPUs (AMD EPYC, Intel Xeon).", "r²SCAN+rVV10 relaxations and elastic bands of a clean wall in our DFT code, with starts or steps proposed by the learned potential PET-MAD (140 atoms): 2,916 s on 16 vCPUs (AMD EPYC 9755).", "r²SCAN+rVV10 single points in our DFT code, with a search for lower electronic states (140 atoms): 94 s on 16 vCPUs (AMD EPYC).", "LDA relaxation of the unit cell in our DFT code, with starts or steps proposed by the learned potential PET-MAD, and its Berry phases, 2 runs (4 atoms): 21 to 78 s each on 8 vCPUs (AMD EPYC, Intel Xeon).", "LDA single points in our DFT code, with a search for lower electronic states (140 atoms): 197 s on 16 vCPUs (Intel Xeon).", "HSE06 relaxation of the unit cell in our DFT code, with starts or steps proposed by the learned potential PET-MAD, 2 runs (4 atoms): 16 to 26 s each on 8 vCPUs (AMD EPYC).", "HSE06 single points in our DFT code, with a search for lower electronic states (140 atoms): 2,219 s on 16 vCPUs (Intel Xeon).", "r²SCAN relaxation of the unit cell in our DFT code, with starts or steps proposed by the learned potential PET-MAD, and its Berry phases, 2 runs (4 atoms): 30 to 74 s each on 8 vCPUs (AMD EPYC, Intel Xeon).", "r²SCAN relaxations and elastic bands of a clean wall in our DFT code, with starts or steps proposed by the learned potential PET-MAD (140 atoms): 2,818 s on 16 vCPUs (AMD EPYC 9755).", "r²SCAN single points in our DFT code, with a search for lower electronic states (140 atoms): 277 s on 16 vCPUs (Intel Xeon).", "PBEsol relaxation of the unit cell in our DFT code, with starts or steps proposed by the learned potential PET-MAD, and its Berry phases, 2 runs (4 atoms): 31 to 214 s each on 8 vCPUs (AMD EPYC, Intel Xeon).", "PBEsol relaxations and elastic bands of a clean wall in our DFT code, with starts or steps proposed by the learned potential PET-MAD (140 atoms): 2,343 s on 16 vCPUs (AMD EPYC 9755).", "PBEsol single points in our DFT code, with a search for lower electronic states (140 atoms): 142 s on 16 vCPUs (Intel Xeon)."]}